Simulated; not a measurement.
{"formula": "HfS2", "space_group": "P-3m1", "property": "a dopant's or impurity's charge states, levels and formation energy", "of": {"defect": "P on Hf's site"}, "series": ["Guests on Hf's site in HfS2 (P-3m1)", "P on Hf's site in different crystals"], "results": {"r²SCAN+rVV10": {"method": {"name": "r²SCAN+rVV10 supercell at one k-point, searched from several starting structures in PBEsol, corrected for its size, and set against HSE06's band edges, with the energies of the states that are stable or nearly so from a larger supercell of 108 atoms at four k-points", "program": "VASP 6.6.1 for the supercells and the alignment of the band edges, and our DFT code for the host's permittivities, gap in HSE06 and competing phases, with our own scripts for the search, the relaxations and the size correction", "known_error": "As it's run here, 16 levels of single donors were 0.12 eV from measured ones on average, or 39% of their mean depth. It gave no value for 4 more, which may be the harder ones. The tests of the method as it's run here weren't blind: the calculation, and our rules for which values count, were refined after results on those cases had been seen, though nothing was fitted to them. With earlier builds and no larger supercell, a blind test missed our pass mark on 20 donors, whose depths were 0.15 eV from measured ones on average (75% of the mean depth). Formation energies were checked only for 8 interstitial 3d metals in Si, and were 0.43 eV (16%) from measured ones on average, and mostly too low.", "formation_energies": "They are VASP's, all lowered by 0.11 eV, which is our DFT code's difference from it on single points at a charge of −1, each with its own elements. That is because VASP's PAW files here are lighter."}, "values": {"host_band_gap_in_HSE06_eV": 1.85, "stable_charges": null, "transition_levels": [{"charges": "+1/0", "above_valence_band_eV": null, "below_conduction_band_eV": null}, {"charges": "0/-1", "above_valence_band_eV": null, "below_conduction_band_eV": null}], "formation_energy_with_fermi_level_at_valence_band_top_eV": {"+1": 0.88, "0": null, "-1": 2.14}, "formation_energy_with_fermi_level_in_mid_gap_eV": null, "growth_for_these_energies": {"favours_the_defect": "most", "chemical_potentials_from_elements_at_0_K_eV": {"P": 0.0, "Hf": -4.62}, "in_equilibrium_with": ["solid HfP₂S₆ from the Materials Project"]}}, "bader_charges": {"method": "Bader's partition of r²SCAN+rVV10's density in our DFT code, on VASP's structures and spins, in units of e. They are usually much smaller than formal charges.", "by_the_cell's_charge": {"+1": {"guest": 1.14, "atom_that_it_replaces": 2.25, "nearest_neighbours": [{"element": "S", "count": 6, "mean_charge": -0.84, "in_the_perfect_crystal": -1.12}]}, "−1": {"guest": 0.85, "atom_that_it_replaces": 2.25, "nearest_neighbours": [{"element": "S", "count": 6, "mean_charge": -0.95, "in_the_perfect_crystal": -1.12}]}}}, "second_code": {"method": "Our DFT code repeated the stable states in r²SCAN+rVV10 as single points on VASP's structures and spins, with its own PAW files and its own energies of the elements. It then searched each for a lower electronic state, with the spin free and the atoms held. The structures, the band edges, any change in a larger supercell and any hydrogen-like estimate are taken from the first calculation, so those aren't checked.", "search_by_charge": {"+1": "It found no state more than 0.05 eV lower.", "−1": "It found no state more than 0.05 eV lower."}}}, "HSE06": {"method": {"name": "HSE06 supercell at one k-point, with the atoms relaxed from where r²SCAN+rVV10 left them after a search in PBEsol, and corrected for its size, with r²SCAN+rVV10's changes of energy in a larger supercell of 108 atoms at four k-points", "program": "Our DFT code, after the semilocal runs in VASP 6.6.1, with our own scripts for the search, the relaxations and the size correction", "known_error": "As it's run here, 19 levels of single donors were 0.10 eV from measured ones on average, or 32% of their mean depth. It gave no value for 1 more, which may be the harder ones. The tests of the method as it's run here weren't blind: the calculation, and our rules for which values count, were refined after results on those cases had been seen, though nothing was fitted to them. With an earlier build of VASP, no larger supercell and the atoms held, a blind test missed our pass mark on 20 donors, whose depths were 0.13 eV from measured ones on average (59% of the mean depth)."}, "values": {"host_band_gap_eV": 1.86, "stable_charges": null, "transition_levels": [{"charges": "+1/-1", "above_valence_band_eV": null, "below_conduction_band_eV": null}]}}, "DD-RSH-CAM": {"method": {"name": "DD-RSH-CAM supercell at one k-point, with the atoms relaxed from where r²SCAN+rVV10 left them after a search in PBEsol, and corrected for its size, with r²SCAN+rVV10's changes of energy in a larger supercell of 108 atoms at four k-points", "program": "Our DFT code, after the semilocal runs in VASP 6.6.1, with our own scripts for the search, the relaxations and the size correction", "known_error": "As it's run here, 20 levels of single donors were 0.15 eV from measured ones on average, or 50% of their mean depth, and mostly too deep. The tests of the method as it's run here weren't blind: the calculation, and our rules for which values count, were refined after results on those cases had been seen, though nothing was fitted to them. With an earlier build of VASP, no larger supercell and the atoms held, a blind test missed our pass mark on 17 donors, whose depths were 0.19 eV from measured ones on average (79% of the mean depth)."}, "values": {"host_band_gap_eV": 2.07, "stable_charges": null, "transition_levels": [{"charges": "+1/-1", "above_valence_band_eV": null, "below_conduction_band_eV": null}]}}}, "agreement": "No functional gave this defect settled charges or levels, so there are none to compare.", "explaining_quantities": {"about": "These are for the first supercell, and the charges that came out stable, except those whose energy is only an estimate. Each functional relaxes from the last one's structure, and stops once it's predicted to gain under 8 meV more (16 in r²SCAN, after its first step), so distances may be a few hundredths of an Å off its own minimum, or still the last one's. One k-point can split bonds that should be equal, by as much as 6% for a soft centre in a narrow gap, and so a splitting of that size doesn't show a real distortion. A guest's move off its site may be false too. Orbitals are Kohn–Sham ones at the supercell's one k-point, which misses the band edges, and count from that functional's own valence-band top with no correction for the cell's charge, so they aren't transition levels. The nearest atoms needn't all be bonded.", "host_band_edges_on_r²SCAN+rVV10's_structure_with_the_mean_potentials_aligned": {"r²SCAN+rVV10": {"valence_band_top_eV": 0.0, "conduction_band_bottom_eV": 1.35}, "HSE06": {"valence_band_top_eV": -0.3, "conduction_band_bottom_eV": 1.55}}, "host_static_permittivity_in_r²SCAN_principal_values": [5.4, 35.5, 35.5], "r²SCAN+rVV10": {"moments_and_shares": "within VASP's atomic spheres", "nearest_atoms_of_the_replaced_atom_Å": {"S": [2.54, 2.54, 2.54, 2.54, 2.54, 2.54]}, "by_charge": {"+1": {"is_settled": false, "nearest_atoms_Å": {"S": [2.29, 2.29, 2.29, 2.29, 2.3, 2.3]}, "guest_off_its_site_Å": 0.01, "largest_move_of_a_host_atom_Å": 0.25, "the_cell's_moment_μB": 0, "highest_filled_orbital": {"eV": -0.26, "percent_on_the_guest": 0}, "lowest_empty_orbital": {"eV": 0.12, "percent_on_the_guest": 17}}, "-1": {"is_settled": false, "nearest_atoms_Å": {"S": [2.4, 2.41, 2.41, 2.41, 2.42, 2.44]}, "guest_off_its_site_Å": 0.01, "largest_move_of_a_host_atom_Å": 0.14, "the_cell's_moment_μB": 0, "highest_filled_orbital": {"eV": 0.34, "percent_on_the_guest": 18}, "lowest_empty_orbital": {"eV": 1.48, "percent_on_the_guest": 0}}}}, "HSE06": {"moments_and_shares": "Hirshfeld's and Voronoi's, in our DFT code", "nearest_atoms_of_the_replaced_atom_Å": {"S": [2.54, 2.54, 2.54, 2.54, 2.54, 2.54]}, "by_charge": {"+1": {"is_settled": false, "nearest_atoms_Å": {"S": [2.26, 2.27, 2.27, 2.27, 2.27, 2.27]}, "guest_off_its_site_Å": 0.0, "largest_move_of_a_host_atom_Å": 0.28, "the_cell's_moment_μB": 0, "highest_filled_orbital": {"eV": -0.27, "percent_on_the_guest": 0}, "lowest_empty_orbital": {"eV": 0.72, "percent_on_the_guest": 12}}, "-1": {"is_settled": false, "nearest_atoms_Å": {"S": [2.4, 2.4, 2.4, 2.41, 2.42, 2.44]}, "guest_off_its_site_Å": 0.01, "largest_move_of_a_host_atom_Å": 0.15, "the_cell's_moment_μB": 0, "highest_filled_orbital": {"eV": 0.44, "percent_on_the_guest": 14}, "lowest_empty_orbital": {"eV": 2.0, "percent_on_the_guest": 0}}}}, "DD-RSH-CAM": {"moments_and_shares": "Hirshfeld's and Voronoi's, in our DFT code", "nearest_atoms_of_the_replaced_atom_Å": {"S": [2.54, 2.54, 2.54, 2.54, 2.54, 2.54]}, "by_charge": {"+1": {"is_settled": false, "nearest_atoms_Å": {"S": [2.26, 2.26, 2.26, 2.26, 2.26, 2.27]}, "guest_off_its_site_Å": 0.0, "largest_move_of_a_host_atom_Å": 0.28, "the_cell's_moment_μB": 0, "highest_filled_orbital": {"eV": -0.28, "percent_on_the_guest": 0}, "lowest_empty_orbital": {"eV": 0.93, "percent_on_the_guest": 11}}, "-1": {"is_settled": false, "nearest_atoms_Å": {"S": [2.39, 2.4, 2.4, 2.41, 2.42, 2.44]}, "guest_off_its_site_Å": 0.01, "largest_move_of_a_host_atom_Å": 0.15, "the_cell's_moment_μB": 0, "highest_filled_orbital": {"eV": 0.44, "percent_on_the_guest": 13}, "lowest_empty_orbital": {"eV": 2.21, "percent_on_the_guest": 0}}}}}, "structure": {"host": {"relaxed_in": "r²SCAN+rVV10", "relaxed_by": "our DFT code", "cell": {"a": 3.63, "c": 5.88}, "sites": [["Hf", "1a", 0, 0, 0], ["S", "2d", "1/3", "2/3", 0.2446]], "starting_structure": "a calculated one from the Materials Project"}, "defect_in_r²SCAN+rVV10": {"supercell_vectors_Å": [[10.891, 0.0, 0.0], [5.446, 9.432, 0.0], [0.0, 0.0, 11.76]], "the_16_nearest_atoms_from_the_guest_by_charge_Å": {"+1, not settled": [["S", 1.62, -0.94, 1.32], ["S", -1.62, 0.93, -1.32], ["S", -1.63, -0.94, 1.32], ["S", 1.62, 0.93, -1.33], ["S", 0.0, 1.87, 1.33], ["S", 0.0, -1.88, -1.33], ["Hf", -1.82, 3.15, 0.0], ["Hf", 1.82, -3.15, -0.01], ["Hf", 1.82, 3.15, -0.01], ["Hf", -1.82, -3.16, 0.0], ["Hf", 3.66, 0.0, -0.02], ["Hf", -3.66, 0.0, 0.01], ["S", -3.63, 2.09, 1.42], ["S", 3.63, 2.09, 1.42], ["S", 3.62, -2.09, -1.43], ["S", 0.0, -4.19, 1.42]], "-1, not settled": [["S", -1.73, -1.0, 1.33], ["S", 0.02, 1.99, 1.35], ["S", 1.74, 0.99, -1.35], ["S", 1.74, -0.99, 1.35], ["S", -1.75, 0.98, -1.37], ["S", -0.02, -2.02, -1.38], ["Hf", -1.79, 3.09, -0.01], ["Hf", 1.79, -3.1, -0.02], ["Hf", 1.82, 3.12, -0.01], ["Hf", -1.81, -3.13, -0.01], ["Hf", -3.62, -0.02, -0.01], ["Hf", 3.62, 0.0, -0.01], ["S", -3.64, 2.09, 1.42], ["S", 0.0, 4.19, -1.44], ["S", -0.01, -4.21, 1.41], ["S", 3.64, -2.1, -1.44]]}}}, "notes": {"on all the methods": ["Charges from +1 to −1 were calculated, in a supercell of 54 atoms whose images lie 10.9 Å apart. There, at one mean-value k-point, away from Γ, VASP relaxed 22 defect structures with PBEsol, and then, with r²SCAN+rVV10, the best at each charge that the defect held. A relaxation stops, often at its first step in the second functional, once it is predicted to gain under 4 meV more in the first or 8 meV in the second (16 after its first step), and that gain is counted. One that runs out of steps may have up to 50 meV left. The size correction (after Kumagai and Oba) uses a static permittivity of 5 to 36 by axis. Of the structures in PBEsol, 12 began from random distortions, at charges of +1, 0 and −1. Where PBEsol left other forms near the best there, the lowest few were relaxed in r²SCAN+rVV10 too. That stage found no clearly lower state that is counted. Since the first supercell's size can decide between close structures, one more of them, at a charge of +1, was relaxed in r²SCAN+rVV10 in a larger one too. No clearly lower state came of that.", "Only the nearest neighbours are listed, so longer bonds may be left out.", "Every value leaves out spin–orbit coupling, which in r²SCAN+rVV10 hardly changes the host's gap.", "The host was relaxed with its symmetry kept. On a coarser k-mesh that both codes took, VASP's gap with the supercell's PAW files differs from our DFT code's in HSE06 by −0.019 eV (−1.0%), and in DD-RSH-CAM by −0.070 eV (−3.4%). The conduction-band bottom is set by our DFT code's gap, so depths below it from VASP's cells would change by as much against VASP's own.", "DD-RSH-CAM's share of exact exchange comes from the electronic permittivity in r²SCAN, and wasn't made self-consistent. Fitted to the screening in the random-phase approximation on r²SCAN's bands, its inverse range is 1.31 Å⁻¹.", "The search can still miss a lower structure. In 91 settled defects of a random sample, twelve further random starting structures at each charge that they held lowered the least energy at some Fermi level by over 0.1 eV in 11, in r²SCAN's first supercell. The median of those falls was 0.4 eV (17% of the gap), and the largest 1.9 eV. Counting unstable charges too, 27 of 424 states fell by over 0.1 eV. This record's values include no such further random structures.", "To scale any error here, 0.1 eV is 5.4% of this crystal's gap in HSE06. The tests and other runs of ours that the methods' notes cite mostly used earlier builds of the programs."], "on r²SCAN+rVV10": ["Aligned by the mean electrostatic potential, HSE06's valence-band top lies 0.30 eV below r²SCAN+rVV10's, and its conduction-band bottom 0.20 eV above r²SCAN+rVV10's, whose gap is 1.35 eV with the supercell's settings. Unless it is said below, a deep level stays put while those edges move, so its depth changes by that edge's shift.", "With r²SCAN+rVV10, VASP also relaxed the states that are stable or nearly so in a larger supercell, of 108 atoms whose images lie 13.9 Å apart, and corrected them likewise. That changed their energies by −0.18 eV at +1 and +0.05 eV at −1. In that cell they and the perfect crystal were last relaxed with four k-points in place of one, which by itself changed their energies by up to 0.01 eV. The results include those changes, while the structures are the first cell's. Any other charge takes the change of the nearest one that was repeated. Counting from the valence-band top, the first cell alone gave (+1/−1) unsettled at 0.51 eV.", "The level (0/−1) isn't settled: at a charge of 0, the search for a trapped hole found, as its lowest, one that has at most a quarter of its orbital on any one atom, and whose depth this method can't give. Such a carrier can still be a small polaron that one atom shares with its neighbours. By r²SCAN or r²SCAN+rVV10, with the self-interaction taken out, most that we examined had over two thirds of their orbital on seven atoms. Whatever that state's energy, the charges +1 and −1 cross 0.63 eV above the valence-band top and 1.23 eV below the conduction-band bottom, so the acceptor level is at least that deep. The charge of +1 may not be stable at all, since the state at a charge of 0 may lie lower.", "At a charge of +1, it has 6 S at 2.30 Å, where Hf had 6 S at 2.54 Å. At a charge of −1, it has 6 S at 2.40 to 2.44 Å, where Hf had 6 S at 2.54 Å.", "These further numbers aren't settled. A state at a charge of 0 isn't counted, since a carrier might trap itself more deeply. If it is counted, then by r²SCAN+rVV10's own states, at +1, 0 and −1, (+1/0) lies 0.50 eV above the valence-band top, and (0/−1) lies 0.75 eV above the valence-band top. At a charge of 0 the search for a trapped hole found one that is bound by 0.70 eV, but only 19% of it lies on its leading atom. The distortion that traps the hole costs 0.34 eV, so that its light would peak at 0.81 eV.", "There is only a bound on the energy at a charge of 0, so the levels on either side aren't settled, and nor is the energy in mid-gap.", "These numbers aren't settled, and are only for information. The charges that came out stable are +1 and −1. With the Fermi level at the valence-band top, the formation energy came out at 2.11 eV or less at a charge of 0. A bound isn't a run's energy, but that of the next charge with a weakly bound carrier added. Counted from the valence-band top, the runs put the level (+1/−1) at 0.63 eV. In mid-gap the formation energy came out at 1.21 eV.", "The chemical potentials rest on energies at 0 K in r²SCAN+rVV10, by our DFT code, of the elements, the host and any competing phases, each relaxed within its symmetry and searched for lower magnetic states in small cells. Those phases were picked from lists of known and predicted crystals by earlier calculations and learned potentials' estimates, so one may have been missed. Unmeasured cells that seem to be only the host with a little of the guest weren't counted.", "The formation energy depends only on the difference between the two chemical potentials, and other pairs may give the same."], "on HSE06": ["Our DFT code then relaxed the perfect cell and three of the defect's structures in HSE06, on the same lattice but without dispersion forces. The perfect cell's atoms moved by up to 0.01 Å, which gained 0.01 eV, and the defect's structures were given the same moves beforehand. The valence-band top and the gap of 1.86 eV are HSE06's by our DFT code for the crystal's own cell, whose atoms were relaxed likewise, but on a k-mesh and with its symmetry kept. That widened the gap by 0.01 eV.", "At each structure's end our DFT code searched for a lower electronic state, with the net spin free. The atoms were held in that search, so it can miss a state that is lower only once they have moved. For the states that count it found none more than 0.03 eV lower.", "With r²SCAN+rVV10, VASP also relaxed the states that are stable or nearly so in a larger supercell, of 108 atoms whose images lie 13.9 Å apart, and corrected them likewise. That changed their energies by −0.18 eV at +1 and +0.05 eV at −1. In that cell they and the perfect crystal were last relaxed with four k-points in place of one, which by itself changed their energies by up to 0.01 eV. HSE06 wasn't run in that cell, and its energies at those charges are given the same changes. Any other charge takes the change of the nearest one that was repeated.", "As the Fermi level rises through the gap, the defect's charge seems to go from +1 to −1. (+1/−1) isn't settled: at a charge of 0, the search for a trapped hole found, as its lowest, one that has at most a quarter of its orbital on any one atom, and whose depth this method can't give. Such a carrier can still be a small polaron that one atom shares with its neighbours. By r²SCAN or r²SCAN+rVV10, with the self-interaction taken out, most that we examined had over two thirds of their orbital on seven atoms. Whatever that state's energy, the charges +1 and −1 cross 0.73 eV above the valence-band top and 1.13 eV below the conduction-band bottom, so the acceptor level is at least that deep. The charge of +1 may not be stable at all, since the state at a charge of 0 may lie lower.", "Counting from the valence-band top, the study from r²SCAN+rVV10's energies, in HSE06's gap of 1.85 eV on r²SCAN's structure, has (+1/−1) unsettled at 0.63 eV.", "At a charge of +1, it has 6 S at 2.27 Å, where Hf had 6 S at 2.55 Å. At a charge of −1, it has 6 S at 2.40 to 2.44 Å, where Hf had 6 S at 2.55 Å.", "The defect's own relaxation in HSE06 gained 0.05 eV at +1 and 0.03 eV at −1.", "These further numbers aren't settled. A state at a charge of 0 isn't counted, since a carrier is held only weakly or loosely, and a distortion that wasn't calculated might trap it. If it is counted, then by HSE06's own states, at +1, 0 and −1, (+1/0) lies 0.62 eV above the valence-band top, and (0/−1) lies 0.84 eV above the valence-band top."], "on DD-RSH-CAM": ["Our DFT code then relaxed the perfect cell and three of the defect's structures in DD-RSH-CAM, on the same lattice but without dispersion forces. The perfect cell's atoms moved by up to 0.01 Å, which gained 0.02 eV, and the defect's structures were given the same moves beforehand. The valence-band top and the gap of 2.07 eV are DD-RSH-CAM's by our DFT code for the crystal's own cell, whose atoms were relaxed likewise, but on a k-mesh and with its symmetry kept. That hardly changed the gap. DD-RSH-CAM's share of exact exchange falls from 100% at short range to 13% at long range, which is the inverse of the crystal's electronic permittivity, and is half way between at 0.4 Å. Where a band edge is made of d levels whose shell isn't full, DD-RSH-CAM's gap can be far too wide: by 1 to 3 eV in the monoxides from MnO to NiO (Liu et al., 2020, J. Phys.: Condens. Matter 32, 015502). In our tests it is 0.7 eV too wide in TiO₂, whose shell is empty, and in LiCoO₂, whose cobalt has no moment, it is 6.5 eV where HSE06 gives 4.2.", "At each structure's end our DFT code searched for a lower electronic state, with the net spin free. The atoms were held in that search, so it can miss a state that is lower only once they have moved. For the states that count it found none more than 0.03 eV lower.", "With r²SCAN+rVV10, VASP also relaxed the states that are stable or nearly so in a larger supercell, of 108 atoms whose images lie 13.9 Å apart, and corrected them likewise. That changed their energies by −0.18 eV at +1 and +0.05 eV at −1. In that cell they and the perfect crystal were last relaxed with four k-points in place of one, which by itself changed their energies by up to 0.01 eV. DD-RSH-CAM wasn't run in that cell, and its energies at those charges are given the same changes. Any other charge takes the change of the nearest one that was repeated.", "As the Fermi level rises through the gap, the defect's charge seems to go from +1 to −1. (+1/−1) isn't settled: at a charge of 0, the search for a trapped hole found, as its lowest, one that has at most a quarter of its orbital on any one atom, and whose depth this method can't give. Such a carrier can still be a small polaron that one atom shares with its neighbours. By r²SCAN or r²SCAN+rVV10, with the self-interaction taken out, most that we examined had over two thirds of their orbital on seven atoms. Whatever that state's energy, the charges +1 and −1 cross 0.84 eV above the valence-band top and 1.23 eV below the conduction-band bottom, so the acceptor level is at least that deep. The charge of +1 may not be stable at all, since the state at a charge of 0 may lie lower.", "Counting from the valence-band top, the study from r²SCAN+rVV10's energies, in HSE06's gap of 1.9 eV, has (+1/−1) unsettled at 0.63 eV.", "At a charge of +1, it has 6 S at 2.26 Å, where Hf had 6 S at 2.55 Å. At a charge of −1, it has 6 S at 2.39 to 2.44 Å, where Hf had 6 S at 2.55 Å.", "The defect's own relaxation in DD-RSH-CAM gained 0.05 eV at +1 and 0.02 eV at −1.", "These further numbers aren't settled. A state at a charge of 0 isn't counted, since a carrier is held only weakly or loosely, and a distortion that wasn't calculated might trap it. If it is counted, then by DD-RSH-CAM's own states, at +1, 0 and −1, (+1/0) lies 0.72 eV above the valence-band top, and (0/−1) lies 0.95 eV above the valence-band top."]}, "run_times": ["HSE06 single point, with a search for lower states, in our DFT code (54 atoms): 207 s on 8 vCPUs (AMD EPYC).", "HSE06 relaxation, with a search for lower states, in our DFT code, 4 runs (54 atoms): 173 to 1,149 s each on 8 vCPUs (AMD EPYC, Intel Xeon).", "HSE06 band edges of the host in our DFT code (3 atoms): 7 s on 16 vCPUs (AMD EPYC).", "HSE06 relaxation of the host's own cell in our DFT code (3 atoms): 13 s on 8 vCPUs (Intel Xeon).", "HSE06 band edges of the host in our DFT code (3 atoms): 11 s on 8 vCPUs (AMD EPYC).", "DD-RSH-CAM single point, with a search for lower states, in our DFT code (54 atoms): 289 s on 8 vCPUs (AMD EPYC).", "DD-RSH-CAM relaxation, with a search for lower states, in our DFT code, 4 runs (54 atoms): 166 to 1,072 s each on 8 vCPUs (AMD EPYC, Intel Xeon).", "DD-RSH-CAM band edges of the host in our DFT code (3 atoms): 7 s on 16 vCPUs (AMD EPYC).", "DD-RSH-CAM relaxation of the host's own cell in our DFT code (3 atoms): 11 s on 8 vCPUs (AMD EPYC).", "DD-RSH-CAM band edges of the host in our DFT code (3 atoms): 16 s on 8 vCPUs (Intel Xeon).", "HSE06 single point of a reference in our DFT code, 2 runs (2 to 4 atoms): 9 to 21 s each on 8 vCPUs (AMD EPYC).", "r²SCAN+rVV10 single point, with a search for lower states, in our DFT code, 3 runs (54 atoms): 43 to 141 s each on 8 vCPUs (AMD EPYC, Intel Xeon).", "r²SCAN+rVV10 single point of a reference in our DFT code, 2 runs (2 to 4 atoms): 6 to 22 s each on 8 vCPUs (Intel Xeon)."]}